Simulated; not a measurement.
{"formula": "Zr6CoGa2", "space_group": "P-62m", "property": "dilute substitutional solute", "of": {"solute": "Mn"}, "method": {"name": "r²SCAN supercell, relaxed in a fixed cell and corrected for its strain", "program": "dft", "known_error": "In pure non-magnetic metals, plain r²SCAN missed 22 measured heats of solution by 0.13 eV on average and up to 0.5, 32 changes of volume by 0.6 Å³ and up to 3.8, with transition metals' the worst, and 18 bindings with a vacancy by 0.07 eV and up to 0.2, and all three heats at saturation were 0.3 to 0.7 eV too high; no compound was checked; no magnet was checked in this functional."}, "notes": ["One atom of Mn took the place of one of Ga or Co or Zr in a ferromagnetic supercell of 54 atoms that repeats every 10.3 Å, and the atoms were relaxed in the fixed cell. Each of four unlike sites was calculated.", "An element's sites are numbered in the order in which the structure lists them.", "The remaining notes are on the crystal's structure and ground state.", "r²SCAN puts the magnetic metals Cr, Fe and Co too low in energy beside many of their compounds, so one that has been made can seem unstable, most of all where that element is among its competing phases."], "caution": "Some of these results are doubtful; see the notes after them.", "structure": {"cell": {"a": 7.83, "c": 3.362}, "sites": [["Zr", "3f", 0.4049, 0, 0], ["Zr", "3g", 0.7523, 0, 0.5], ["Co", "1a", 0, 0, 0], ["Ga", "2d", "1/3", "2/3", 0.5]], "relaxed_in": "r²SCAN", "starting_structure": "a calculated one from the Materials Project"}, "values": {"replaces": "Ga", "heat_of_solution_from_its_element_eV": 0.03, "chemical_potential_of_the_replaced_atom_for_that_heat_from_its_element_eV": -1.59, "heat_of_solution_at_saturation_eV": 0.28, "change_of_volume_Å3_per_solute_atom": 0.3, "solute_moment_μB": -3.8}, "ground_state": {"method": "r²SCAN", "program": "dft", "energy_above_hull_meV_per_atom": 11, "magnetic_order": "ferromagnetic", "kind_of_order_is_decided_in_this_method": false}, "notes_on_the_results": {"notes": ["Its heat of solution on Ga is 0.03 eV, counted from antiferromagnetic δ-Mn (space group Im-3m, lower in r²SCAN than its usual form). That is for the growth of the host that favours the solute most, with a chemical potential, counted from the element at 0 K, of −1.59 eV for Ga, in equilibrium with elemental Zr and solid Zr₂Ga from the Materials Project. The heat would be 0.10 eV on Co, 0.56 eV on Zr2 and 0.69 eV on Zr1, in the growth that favours each. At saturation the heat on Ga is 0.28 eV, with chemical potentials, counted from the elements at 0 K, of −0.26 eV for Mn and −1.59 eV for Ga, in equilibrium with elemental Zr, solid Zr₂Ga from the Materials Project and solid ZrMn₂ from the Materials Project. The higher the heat at saturation, the less dissolves.", "With the Mn on Ga, relaxing moves the nearest atoms: 9 Zr by between 0.07 Å inwards and 0.07 Å outwards; 2 Ga by between 0.15 Å inwards and 0.05 Å outwards. The Mn ends 0.18 Å off the site, and as nearest neighbours has 9 Zr at 2.89 to 3.04 Å and 2 Ga at 3.04 to 3.59 Å. By the cell's stress and the host's bulk modulus, each atom of Mn would swell the crystal by 0.3 Å³, or 2% of a mean atom's volume. One Ga lies 8.5 Å away, about as far as the supercell reaches, yet its bond to one Ga, which is 6.7 Å from the defect, goes from 3.36 to 3.14 Å. So the distortion may be that of the defect and its copies together, and a lone one's may differ. The Mn has a moment of 3.76 μB, against the host's. It changes the crystal's net moment by −4.50 μB.", "On Co the Mn would change the volume by +4.1 Å³, has a moment of 2.68 μB against the host's, and has 9 Zr at 2.66 to 3.07 Å. On Zr2 it would change the volume by −7.1 Å³, has a moment of 3.89 μB against the host's, and has 2 Co at 2.58 Å and 2 Ga at 2.96 Å. On Zr1 it would change the volume by −5.4 Å³, has a moment of 4.07 μB against the host's, and has 4 Ga at 2.88 Å, 1 Co at 2.99 Å and 8 Zr at 3.13 to 3.33 Å.", "No site between the atoms was calculated. Each cell was relaxed again after the Mn had been pushed 0.3 Å off its place, so that no symmetry could hold it. That gained no more than 0.02 eV. A lower form may still have been missed. Zero-point motion and the entropy of vibrations are left out.", "The real host may have no moments, and any that they induce on the solute would then be false too.", "The remaining notes are on the crystal's structure and ground state.", "The magnetic order is undecided, since the lowest states are too close to rank with confidence. DFT often gives a metal weak moments that the real one lacks, so this one's may not be real."]}, "run_times": {"this_property": ["Choice of a supercell: 2 s on 16 vCPUs (AMD EPYC).", "r²SCAN single point, 15 runs (spin-polarised): from 90 s (9 atoms, 1,050 k-points) to 36 min (54 atoms, 175 k-points) on 16 vCPUs, summing to 2.4 h.", "r²SCAN relaxation in a fixed cell, 12 runs (54 atoms, 3×3×3 k-mesh, spin-polarised): from 2.3 min (5 steps) to 15 min (7 steps) on 16 vCPUs (Intel Xeon), summing to 73 min.", "Together these used 58 vCPU-hours.", "Its runs, timed or not, include those on the perfect crystal, but not any shared ones behind its elements' energies and its competing phases."]}}